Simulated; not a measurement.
{"formula": "Ba6Mn5O16", "space_group": "Cmce", "property": "surface energy and band edges", "of": {"face": "(0 0 1)", "termination": "half a plane of O, with Mn at 1.23 Å beneath it as cut"}, "method": {"name": "r²SCAN+U (U = 1.7 eV on Mn) on a slab, with HSE06 for the band edges that are marked so", "program": "dft", "known_error": "Magnets with a gap are untested, and on ten faces of other crystals ionisation energies were on average 0.8 eV too low in r²SCAN and 0.4 eV off in HSE06, and up to 1.7 and 1.1 too low. No slab in those tests had a U."}, "notes": ["The slab was started in the crystal's magnetic order, and no other was tried at the face.", "The band edges are the crystal's own, and leave out the face's states in the gap.", "The moments are sizes, for each element's outermost atoms, however deep those lie. Each is within a sphere whose radius is about 0.4 of its atom's shortest bond, so a change in that bond at the face changes the value by that alone.", "The cut leaves half of one plane on each side, and a face that ends in a whole plane can have very different values.", "The cut breaks 21.3 Ba–O (2.77 to 3.06 Å) and 5.3 Mn–O (1.89 Å) bonds per nm², for the two new faces together.", "With a U, the d or f electrons at a face may have several states, and no other was sought.", "The slab is bare and stoichiometric. A learned potential (PET-OMat) chose its cut and starting positions, from which r²SCAN+U relaxed it, with its middle held. A reconstruction may have been missed.", "The remaining notes are on the crystal's structure and ground state.", "In our tests on oxides, the gap in r²SCAN with a U missed measured ones by 0.5 eV on average, and was about as often too wide as too narrow.", "r²SCAN+U can choose the wrong magnetic order, or give one to a crystal that really has none."], "caution": "The crystal's structure or ground state is in some doubt; see the notes after the results.", "values": {"surface_energy_J_per_m2": 0.9, "ionisation_energy_eV": 5.83, "electron_affinity_eV": 3.34, "ionisation_energy_hse06_eV": 6.62, "electron_affinity_hse06_eV": 2.92, "gap_at_face_eV": 1.62, "filled_surface_states_above_valence_top_eV": 0.58, "empty_surface_states_below_conduction_bottom_eV": 0.29, "tensile_surface_stress_averaged_over_directions_N_per_m": 0.1, "outer_atoms_move_out_from_slab_middle_A": {"O": -0.31}, "moment_within_spheres_of_topmost_atoms_μB": {"Mn": 2.35}, "their_moment_within_spheres_in_the_crystal_μB": {"Mn": 2.46}}, "structure": {"cell": {"a": 5.716, "b": 13.167, "c": 20.071}, "sites": [["Ba", "8f", 0, 0.0838, 0.322], ["Ba", "8f", 0, 0.1239, 0.8363], ["Ba", "8f", 0, 0.1452, 0.5222], ["Mn", "4a", 0, 0, 0], ["Mn", "8f", 0, 0.121, 0.0928], ["Mn", "8f", 0, 0.2543, 0.6885], ["O", "8e", 0.25, 0.2399, 0.25], ["O", "8f", 0, 0.0891, 0.1841], ["O", "8f", 0, 0.1169, 0.684], ["O", "8f", 0, 0.1451, 0.9984], ["O", "16g", 0.2164, 0.2241, 0.1151], ["O", "16g", 0.2232, 0.0183, 0.069]], "relaxed_in": "r²SCAN+U (U = 1.7 eV on Mn)", "starting_structure": "a measured one from the Crystallography Open Database", "slab": {"atoms": 216, "thickness_A": 40.1, "surface_cell": {"a": 5.72, "b": 13.17, "gamma": 90.0}}}, "ground_state": {"method": "r²SCAN+U", "program": "dft", "energy_above_hull_meV_per_atom": 0, "magnetic_order": "antiferromagnetic"}, "notes_on_the_results": {"notes": ["The remaining notes are on the crystal's structure and ground state.", "In rougher runs, whose k-points may differ, another magnetic order lies only 1.4 meV per Mn above the one that is given, and has a gap in r²SCAN+U that is about 0.3 eV narrower."]}, "run_times": {"this_property": ["The learned potential PET-OMat, first guess at the structure, which DFT may not use (108 atoms): 16 s on 4 vCPUs (AMD EPYC).", "The learned potential PET-OMat, screening and relaxations of candidate slabs, 6 runs: from 9 s (at most 96 atoms) to 5.0 min (at most 200 atoms, 3 faces) on 16 vCPUs (AMD EPYC), summing to 12 min.", "r²SCAN+U relaxation in a fixed cell, 8 runs (spin-polarised, cell with vacuum): from 3.7 min (108 atoms, 3 k-points, 6 steps) to 36 min (216 atoms, 4 k-points, 8 steps) on 16 vCPUs (Intel Xeon), summing to 2.0 h.", "r²SCAN+U relaxation in a fixed cell (216 atoms, 14 k-points, spin-polarised, cell with vacuum, 20 steps): 1.8 h on 32 vCPUs (Intel Xeon).", "r²SCAN+U single point, 13 runs (spin-polarised): from 56 s (108 atoms, 8 k-points) to 17 min (216 atoms, 8 k-points, cell with vacuum) on 16 vCPUs (Intel Xeon), summing to 71 min.", "r²SCAN+U single point, 2 runs (216 atoms, spin-polarised, cell with vacuum): 16 min (10 k-points) and 49 min (30 k-points) on 32 vCPUs (Intel Xeon).", "r²SCAN+U single point with band energies, 4 runs (spin-polarised): from 33 s (108 atoms, 4 k-points, bands at 1 k-point) to 35 min (216 atoms, 4 k-points, bands at 13 k-points, cell with vacuum) on 16 vCPUs (Intel Xeon), summing to 71 min.", "r²SCAN+U single point with band energies, 2 runs (216 atoms, bands at 13 k-points, spin-polarised, cell with vacuum): 27 min (10 k-points) and 54 min (30 k-points) on 32 vCPUs (Intel Xeon).", "HSE06 single point with band energies (108 atoms, 4 k-points, bands at 1 k-point, spin-polarised): 89 s on 32 vCPUs (Intel Xeon).", "HSE06 single point, 3 runs (108 atoms, spin-polarised, cell with vacuum): from 10 min (3 k-points) to 42 min (4 k-points) on 16 vCPUs (Intel Xeon), summing to 76 min.", "Together these used 230 vCPU-hours.", "These runs were for 4 cuts of its faces together."]}}